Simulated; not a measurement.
{"formula": "Cd4Se3S", "space_group": "Pmn2_1", "property": "point defect", "of": {"defect": "F on S's site"}, "method": {"name": "r²SCAN+rVV10 supercell at one k-point, searched from several starting structures in PBEsol, corrected for its size, and set against HSE06's band edges", "program": "VASP 6.6.1, with our DFT code for the band edges and the permittivity, and pydefect 0.10.1 for the correction", "known_error": "Twenty donors' levels were 0.15 eV from measured ones on average, but the seven deeper than 0.1 eV were 0.4 off and the worst 1.4; formation energies were 0.5 eV off for Schottky and Frenkel pairs, nearly all in halides, and a like calculation of neutral oxygen vacancies was 0.8 eV off."}, "notes": ["Charges from +1 to −1 were calculated, in a supercell of 48 atoms whose images lie 10.2 Å apart. There, at one mean-value k-point, away from Γ, VASP relaxed nine defect structures with PBEsol, and then, with r²SCAN+rVV10, the best at each charge that the defect held. A relaxation stops, often at its first step in the second functional, once it is predicted to gain under 4 meV more in the first or 8 meV in the second, and that gain is counted. One that runs out of steps may have up to 50 meV left. The size correction (after Kumagai and Oba) uses a static permittivity of 9.2 to 9.8 by axis.", "The remaining notes are on the crystal's structure and ground state.", "The gap in r²SCAN+rVV10 is typically 20 to 30% too narrow, by our tests."], "caution": "Some of these results are doubtful; see the notes after them.", "values": {"host_band_gap_eV": 1.72, "stable_charges": [1, -1], "further_charges_may_be_stable": true, "transition_levels": [{"charges": "+1/-1", "above_valence_band_eV": 1.66, "below_conduction_band_eV": 0.06}], "formation_energy_with_fermi_level_at_valence_band_top_eV": {"+1": -0.32, "-1": 3.01}, "formation_energy_with_fermi_level_in_mid_gap_eV": 0.55, "growth_for_these_energies": {"favours_the_defect": "most", "chemical_potentials_from_elements_at_0_K_eV": {"F": -3.79, "S": -1.57}, "in_equilibrium_with": ["elemental Cd", "solid CdSe from the Materials Project", "solid CdF₂ from the Materials Project"]}}, "structure": {"cell": {"a": 8.544, "b": 7.399, "c": 6.966}, "sites": [["Cd", "2a", 0, 0.1551, 0], ["Cd", "2a", 0, 0.83, 0.4846], ["Cd", "4b", 0.2437, 0.6707, 0.0009], ["Se", "2a", 0, 0.1633, 0.6203], ["Se", "4b", 0.2491, 0.3324, 0.1211], ["S", "2a", 0, 0.8316, 0.1202]], "relaxed_in": "r²SCAN+rVV10", "starting_structure": "a calculated one from the Alexandria database"}, "ground_state": {"method": "r²SCAN+rVV10", "program": "our DFT code", "energy_above_hull_meV_per_atom": 2, "magnetic_order": "none"}, "notes_on_the_results": {"notes": ["Aligned by the mean electrostatic potential, HSE06's valence-band top lies 0.29 eV below r²SCAN+rVV10's, and its conduction-band bottom 0.24 eV above r²SCAN+rVV10's, whose gap is 1.19 eV with the supercell's settings. Unless it is said below, a deep level stays put while those edges move, so its depth changes by that edge's shift.", "The level (+1/−1) takes more than one electron at once, but there the charge 0 lies 0.04 eV higher by a hydrogen-like estimate, so near that a negative U isn't shown.", "At a charge of +1, it has 3 Cd at 2.34 to 2.40 Å, where S had 4 Cd at 2.54 Å (of which 1 Cd is now 3.49 Å away), and lies 0.5 Å off the site. At a charge of −1, it has 3 Cd at 2.21 to 2.48 Å, where S had 4 Cd at 2.54 Å (of which 1 Cd is now 3.32 Å away), and lies 1.4 Å off the site, and 2 Cd atoms have moved 0.7 Å towards the defect's site.", "These energies put the crystal 2 meV per atom above its competing phases of other formulas, which is within the functional's error, so it is taken as level with them, which narrows the chemical potentials' range or fixes them.", "F₂ is taken as no richer than at 1000 K and 1 bar, and all else is at 0 K. With the Fermi level less than 0.32 eV above the valence-band top its energy is below zero, so it would form until it had pushed the Fermi level back.", "The level (+1/−1) lies so near the conduction-band bottom that the charge −1 may not be stable. Only the nearest neighbours are listed, so longer bonds may be left out."]}, "run_times": {"this_property": ["Our DFT code, r²SCAN single point, 2 runs (16 atoms): 14 s (24 k-points) and 53 s (96 k-points) on 4 vCPUs (AMD EPYC).", "Our DFT code, r²SCAN single point with band energies (16 atoms, 24 k-points, bands at 54 k-points): 22 s on 16 vCPUs (AMD EPYC).", "Our DFT code, r²SCAN single point with band energies, 2 runs (16 atoms, bands at 4 k-points): 22 s (24 k-points) and 43 s (54 k-points) on 4 vCPUs (AMD EPYC).", "Our DFT code, HSE06 single point (16 atoms, 36 k-points): 3.8 min on 16 vCPUs (AMD EPYC).", "Our DFT code, r²SCAN DFPT Γ-point phonons, permittivity and Born charges with their ground state (16 atoms, 54 k-points, 250-point k-mesh for the density and further k-points of its own for the field's response): 6.5 min on 16 vCPUs (AMD EPYC).", "pydefect, finite-size charge corrections, 8 runs: 2 to 3 s each on 4 vCPUs (AMD EPYC), summing to 20 s.", "Its runs, timed or not, include those on the perfect crystal, and any on an element, but not those behind its hull of competing phases."]}}